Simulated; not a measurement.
{"formula": "Ta3N5", "space_group": "Cmcm", "property": "the electronic and static permittivities, Born charges and optical vibrations at Γ", "method": {"name": "the dielectric response, starting from the crystal as relaxed in r²SCAN+rVV10", "program": "our DFT code", "run_in": "r²SCAN+rVV10", "as_run": ["Our DFT code calculated the response to a field by perturbation theory in r²SCAN, and the vibrations at Γ from displacements in r²SCAN+rVV10, for the relaxed crystal."], "by_quantity": ["birefringence: r²SCAN, of the electrons alone, at long wavelengths; in size", "electronic permittivity: r²SCAN", "refractive index: r²SCAN, of the electrons alone, at long wavelengths"], "in_general": "Perturbation theory gives the electronic permittivity and, except in most magnets, the Born charges. Where it can't take the ground state's functional, another stands in. Harmonic vibrations give the ions' part. Against measurements, r²SCAN's electronic permittivity was typically 5% off (HSE06's 2%), at worst 31% high or 66% low, and the top frequency 3%. Across 120 crystals, r²SCAN's static permittivity was typically 4% off below 20, and 21% above. Our DFT code gives the electrons' response and force constants. A repeat uses VASP. Our own scripts take slopes where runs give only forces or Berry phases, impose symmetry and sum rules, find the modes, and apply Gonze and Lee's formulas."}, "notes": ["Our DFT code calculated the response to a field by perturbation theory in r²SCAN, and the vibrations at Γ from displacements in r²SCAN+rVV10, for the relaxed crystal."], "structure": {"cell": {"a": 3.867, "b": 10.242, "c": 10.273}, "sites": [["Ta", "4c", 0, 0.1969, 0.25], ["Ta", "8f", 0, 0.1334, 0.5601], ["N", "4c", 0, 0.7632, 0.25], ["N", "8f", 0, 0.047, 0.1191], ["N", "8f", 0, 0.3081, 0.0738]], "relaxed_in": "r²SCAN+rVV10", "starting_structure": "a measured one from the Crystallography Open Database"}, "values": {"electronic_permittivity": "9.42 (in r²SCAN)", "static_permittivity": 41.0, "refractive_index": "3.069 (in r²SCAN)", "birefringence": "0.085 (in r²SCAN)", "lowest_optical_vibration_at_Γ_in_cm⁻¹": 87, "highest_vibration_at_Γ_without_the_longitudinal_shift_in_cm⁻¹": 905, "highest_vibration_at_Γ_with_the_longitudinal_shift_in_cm⁻¹": 962}, "notes_on_the_results": {"notes": ["Electronic permittivity ε∞, with the ions held: 9.55 along a, 9.61 along b and 9.09 along c, with a mean of 9.42. Well below the gap and above the vibrations, the mean gives a refractive index of 3.069, and the birefringence is 0.085.", "Born charges in e, as means over directions: Ta1 +7.44 (principal values +6.61, +7.05 and +8.67), Ta2 +6.84 (principal values +5.51, +7.12 and +7.88), N1 −4.33 (principal values −6.27, −4.08 and −2.65), N2 −4.04 (principal values −6.82, −4.21 and −1.07), N3 −4.35 (principal values −6.43, −3.60 and −3.03).", "Static permittivity, with the ions free and the cell held: 32.4 along a, 37.1 along b and 53.3 along c, with a mean of 41.0. Of the 31.5 that the ions add to the mean, 6.42 comes from the vibration at 474 cm⁻¹ (kinetic energy 94% N), 6.41 from that at 323 cm⁻¹ (92% N) and 6.14 from that at 276 cm⁻¹ (87% N and 13% Ta). The lowest vibration that adds 0.1 or more is at 91 cm⁻¹ (93% Ta), and adds 2.79. The polar vibrations' mean frequency, weighted by what each adds and taken over inverse squares, is 225 cm⁻¹.", "Optical vibrations at Γ, without the longitudinal shift, run from 87 to 905 cm⁻¹, and number 45. The lowest one's kinetic energy is 93% Ta, and the highest one's 100% N. With the field that a long polar wave brings, the highest frequency in any direction is 962 cm⁻¹."]}, "run_times": {"this_calculation": ["Our DFT code, r²SCAN+rVV10 finite-difference Γ-point phonons with their ground state (16 atoms, 80 k-points): 1.8 min on 16 vCPUs (AMD EPYC).", "Our DFT code, r²SCAN DFPT permittivity and Born charges with their ground state (16 atoms, 80 k-points, further k-points of its own for the field's response): 18 s on 16 vCPUs (AMD EPYC).", "Together these used 33 vCPU-minutes."]}}